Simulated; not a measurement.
{"formula": "EuIrGe3", "space_group": "I4mm", "property": "relaxed structure and ground state", "method": {"name": "vdW-DF-cx", "program": "VASP 6.6.1", "in_general": "The crystal is relaxed with density functional theory in VASP, a plane-wave PAW code, using vdW-DF-cx, a nonlocal van der Waals functional, with spin. DFT starts from a learned potential's guess (PET-MAD or PET-OMat) where that lies near the starting structure, and from the starting structure too where the guess goes far. A few collinear magnetic orders are tried wherever a moment survives, and the relaxation keeps the starting symmetry unless such an order lowers it. All this is at 0 K, for perfectly ordered crystals, without zero-point energy, spin–orbit coupling or a Hubbard U. VASP gives the energies, forces and stresses, and our own optimiser moves the atoms and the cell, with the stress corrected for the finite cutoff."}, "notes": ["Eu's 4f electrons are in the valence. Functionals often place such levels poorly, and we haven't tested vdW-DF-cx on them."], "values": {"volume_Å3_per_atom": 19.38, "density_g_per_cm3": 9.63, "formation_energy_eV_per_atom": -0.653, "band_gap_eV": 0.0, "magnetic_order": "antiferromagnetic", "net_spin_moment_μB_per_formula_unit": 0.0, "largest_atomic_spin_moment_μB": 6.67}, "structure": {"cell": {"a": 4.401, "c": 10.001}, "sites": [["Eu", "2a", 0, 0, 0], ["Ir", "2a", 0, 0, 0.3471], ["Ge", "2a", 0, 0, 0.5846], ["Ge", "4b", 0, 0.5, 0.2414]], "relaxed_in": "vdW-DF-cx", "starting_structure": "a calculated one from the Materials Project", "before_relaxation": {"space_group": "I4mm", "cell": {"a": 4.472, "c": 10.135}, "sites": [["Eu", "2a", 0, 0, 0], ["Ir", "2a", 0, 0, 0.3474], ["Ge", "2a", 0, 0, 0.584], ["Ge", "4b", 0, 0.5, 0.2447]]}}, "notes_on_the_results": {"notes": ["Relaxed EuIrGe₃: space group I4mm, 5 atoms in the primitive cell, 19.38 Å³ per atom, 9.63 g/cm³", "Neighbours: Eu has 12 Ge (4 at 3.23, 4 at 3.27 and 4 at 3.40 Å) and 5 Ir at 3.47 Å. Ir has 5 Ge (1 at 2.37 and 4 at 2.44 Å) and 5 Eu at 3.47 Å. Ge1 has 1 Ir at 2.37 Å, 4 Ge at 2.70 Å and 4 Eu at 3.23 Å. Ge2 has 2 Ir at 2.44 Å (129° apart), 2 Ge at 2.70 Å and 4 Eu (2 at 3.27 and 2 at 3.40 Å) [4 more Ge at 3.11 Å].", "Formation energy: −0.653 eV per atom, from bcc Eu (space group Im-3m, antiferromagnetic in vdW-DF-cx), fcc Ir (space group Fm-3m) and Ge (space group Fd-3m).", "Magnetism: antiferromagnetic, with no net moment. Spins are opposed in half of the Eu–Eu pairs at 4.40 Å and in half at 5.89 Å. The spins form alternating (101) layers, 4.0 Å apart. The moments within atomic spheres, whose radii are about 0.4 of each atom's shortest bond and so grow with it, are Eu ±6.67 μB.", "This is the lowest state found from four collinear starts. On the structure relaxed from parallel spins, rougher runs with fewer k-points give the states these energies in meV per Eu, by the share of Eu–Eu pairs that are opposed: this order (half at 4.39 Å and half at 5.90 Å), −9.3; none at 4.39 Å and all at 5.90 Å, −5.5; all at 4.39 Å and half at 5.90 Å, −4.0; parallel, 0. With each relaxed and with the full k-points, this state lies 8.3 meV per Eu below parallel spins.", "Band gap (vdW-DF-cx): none, so it is a metal. The density of states at the Fermi level, averaged over about 0.1 eV, is 0.51 per eV per atom."]}, "run_times": {"this_calculation": ["VASP, vdW-DF-cx single point, 9 runs (spin-polarised): from 44 s (5 atoms, 75 k-points, light settings) to 12 min (10 atoms, 256 k-points) on 16 vCPUs (AMD EPYC), summing to 39 min.", "The learned potential PET-OMat, finite-difference Hessian to precondition DFT's relaxation, 3 runs: from 6 s (5 atoms) to 12 s (10 atoms) on 4 vCPUs (AMD EPYC), summing to 25 s.", "VASP, vdW-DF-cx relaxation, 3 runs (spin-polarised): from 5.2 min (5 atoms, 200 k-points, 5 steps) to 33 min (10 atoms, 256 k-points, 5 steps) on 16 vCPUs (AMD EPYC), summing to 45 min.", "VASP, vdW-DF-cx single point with band energies (10 atoms, 256 k-points, bands at 182 k-points, spin-polarised): 29 min on 16 vCPUs (Intel Xeon).", "Together these used 30 vCPU-hours."]}}